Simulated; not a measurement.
{"material": "amorphous SiO₂/largely crystalline HfO₂ with an oxide layer of 50% B and 50% Ra", "family": "dipole layers between amorphous silica and largely crystalline hafnia", "design": {"dopant": "Ra", "codopant": "B", "share": 50}, "added_cations_1e14_per_cm2": {"B": 3.63, "Ra": 3.63}, "method": "Learned potentials made this structure. NEP89 quenched the two films, and PET-MAD relaxed them, and then, with every mass set to 25 u, melted the middle of the stack at 5000 K, held it at 3200 K for 4.5 ps, cooled it to 1400 K in 9 ps and then to 100 K, and relaxed it. r²SCAN at 500 eV (PAW, Γ point, dipole correction) then relaxed it for up to 12 steps, towards 0.12 eV/Å. Atoms tagged 0 stayed where the potentials put them, and those tagged 2 moved as one body. The undoped stacks' and crystalline oxides' values were calculated beforehand in the DFT code, with the same PAW files. A threshold shift is the vacuum step of a blank, which is the same stack with a layer of HfO₂, less this stack's.", "check_against_measurements": "This method missed its check: for six elements, differences between mean shifts were 0.32 V off, where 0.25 was allowed and predicting no change gives 0.44. That supports a large change's direction, and not its size. The other quantities are unchecked. No measured shift was compared for B. No measured shift was compared for Ra.", "limits": "There is no silicon channel, gate metal or fixed charge, and the layer was put at the interface by hand. The potentials have no explicit long-range electrostatics. PET-MAD's energies favour large dipoles more than r²SCAN's do, so it probably exaggerates differences between layers. The slab's free faces can set its gap. The melt's height is fixed by an assumed volume for each oxide, which the added thickness mostly repeats.", "note": "This is one small glass. Its step scatters from glass to glass by 0.6 to 1.2 V, depending on the layer, so only the mean of many is a prediction. A state's shares are as the DFT code divides it among the atoms, and another division would give other shares.", "zero_of_the_shifts": "The blank only adds HfO₂ to HfO₂, which should shift nothing, yet its vacuum step lies 0.26 ± 0.05 V from that of the stack with no layer, for an unknown cause. So the zero of these shifts is unsure by about that much, and those from the blank were mostly more negative than the measured ones.", "threshold_shift_of_all_cells_V": {"mean": -0.933, "standard_error": 0.08, "cells": 128, "mean_from_the_stack_with_no_layer": -0.669}, "r2SCAN": {"vacuum_step_hafnia_less_silica_eV": -1.684, "slab_gap_eV": 3.637, "highest_filled_state_shares": {"Si": 0.0, "O": 0.94, "Hf": 0.05, "B": 0.0, "Ra": 0.01}, "lowest_empty_state_shares": {"Si": 0.0, "O": 0.41, "Hf": 0.56, "B": 0.0, "Ra": 0.03}, "threshold_shift_V": 0.14, "largest_force_left_eV_per_angstrom": 0.111, "dopants": {"B": {"effective_coordination_number": 2.97, "oxygen_bond_angstrom": 1.366, "share_of_its_oxygens_on_Si": 0.55, "share_of_its_oxygens_on_Hf": 0.27}, "Ra": {"effective_coordination_number": 6.09, "oxygen_bond_angstrom": 2.853, "share_of_its_oxygens_on_Si": 0.29, "share_of_its_oxygens_on_Hf": 0.71}}, "Si_O_Si_bridges": 42, "oxygens_on_one_Si": 11, "O_O_bonds": 0}, "structure_from_the_learned_potentials": {"cell_angstrom": [10.5, 10.5, 29.0], "elements": "Si O Si Si Si O O O O Si O O Si O O O O O Si O O Si O O Si Si O Si O Si O O O O Si O O Si O Si O O O Si Si O Si Si Si O Si O O O Si O O O O O O O O Si O O O O O Si O O Hf O Hf O O O O O O Hf O O O Hf Hf O Hf O O Hf Hf Hf O O Hf O Hf O O Hf Hf Hf O Hf O O O Hf O O Hf Hf Hf O O O O O O Hf O O Hf O O O O O O O O O O Hf O O Hf Hf O O O O O O B O O Ra Ra O O B O O Ra O B O Ra B", "tags": "000010011100010000011100110110011101101110000110110000111001101111001000221212122212212122222111211121122122221122122121122111222221111112111111111111111111111111", "positions_angstrom": [[8.664, 9.329, 6.07], [10.185, 8.838, 6.01], [7.684, 6.596, 5.924], [7.259, 2.282, 8.35], [9.178, 8.368, 10.864], [2.057, 10.131, 5.992], [5.978, 1.662, 7.556], [1.877, 6.681, 11.261], [3.527, 8.69, 11.892], [2.676, 2.292, 8.96], [9.453, 3.037, 5.077], [3.985, 9.291, 7.467], [4.941, 5.082, 6.097], [10.339, 9.309, 10.222], [10.035, 4.465, 7.326], [1.264, 8.725, 8.055], [8.048, 9.364, 7.591], [1.68, 3.224, 8.123], [7.469, 8.053, 8.39], [4.284, 0.642, 12.146], [3.639, 7.429, 9.565], [3.188, 0.884, 13.386], [6.226, 5.941, 5.58], [8.746, 0.332, 5.46], [5.189, 4.277, 8.986], [3.371, 7.234, 11.164], [8.416, 2.32, 7.234], [8.36, 1.862, 11.248], [4.02, 3.167, 9.282], [5.539, 1.998, 6.01], [4.389, 0.881, 5.74], [0.162, 5.161, 12.546], [9.754, 6.922, 11.08], [7.845, 1.61, 9.728], [3.386, 0.126, 6.781], [1.923, 1.506, 10.185], [0.485, 4.997, 9.777], [2.026, 5.938, 5.944], [2.671, 5.171, 13.483], [4.706, 9.742, 11.495], [6.694, 3.714, 8.816], [6.88, 1.986, 5.087], [7.811, 8.13, 5.322], [4.512, 8.522, 8.768], [0.859, 4.606, 8.24], [9.98, 1.723, 11.405], [1.114, 1.801, 11.557], [1.22, 8.806, 6.434], [0.475, 5.893, 11.125], [5.289, 5.162, 10.308], [9.922, 4.499, 5.697], [8.8, 5.603, 5.302], [1.813, 5.718, 7.545], [5.887, 7.891, 8.249], [1.384, 4.26, 13.159], [1.63, 3.282, 11.889], [7.046, 3.347, 14.173], [4.932, 5.23, 7.7], [3.539, 5.602, 5.478], [10.469, 0.662, 8.164], [1.669, 0.8, 12.722], [0.9, 5.006, 5.181], [4.878, 9.688, 9.896], [0.367, 9.854, 8.808], [7.893, 8.201, 9.912], [8.542, 9.037, 12.195], [4.967, 3.49, 5.786], [1.839, 7.519, 5.691], [3.49, 10.344, 14.586], [8.409, 1.913, 5.663], [7.998, 6.759, 7.538], [3.024, 1.074, 8.024], [6.264, 5.273, 22.397], [7.375, 3.523, 22.107], [9.914, 0.231, 19.877], [10.097, 0.021, 21.909], [0.809, 5.312, 20.27], [7.706, 1.774, 23.921], [5.044, 5.162, 15.192], [4.897, 1.771, 23.873], [10.096, 3.516, 21.905], [3.599, 0.02, 23.496], [3.384, 9.02, 19.816], [2.127, 0.02, 22.104], [7.377, 0.026, 22.108], [4.521, 7.029, 19.839], [1.012, 1.77, 22.386], [4.531, 2.793, 16.3], [1.014, 8.771, 22.389], [2.455, 8.772, 23.919], [2.454, 1.773, 23.912], [8.851, 3.521, 23.494], [1.014, 5.269, 22.387], [10.17, 3.313, 19.733], [1.033, 3.614, 18.232], [6.039, 1.762, 20.293], [6.264, 8.775, 22.395], [7.49, 5.256, 16.715], [10.008, 6.915, 19.692], [8.876, 4.902, 19.439], [4.848, 0.024, 21.913], [6.865, 8.85, 18.182], [1.921, 5.39, 18.325], [8.851, 0.023, 23.496], [7.708, 5.272, 23.923], [4.787, 3.47, 19.804], [10.149, 1.772, 23.866], [4.898, 5.272, 23.872], [2.126, 7.021, 22.105], [6.261, 1.774, 22.396], [3.654, 1.866, 19.326], [2.949, 7.297, 18.424], [3.6, 7.02, 23.497], [3.597, 3.521, 23.496], [4.664, 0.19, 19.843], [10.094, 7.02, 21.905], [4.898, 8.77, 23.869], [3.596, 5.101, 19.537], [2.454, 5.27, 23.918], [0.234, 8.808, 20.097], [5.83, 0.207, 18.225], [8.854, 7.021, 23.497], [7.708, 8.777, 23.923], [0.835, 1.613, 20.234], [7.49, 1.661, 18.562], [5.972, 5.388, 20.305], [4.846, 7.021, 21.912], [10.149, 5.269, 23.862], [4.846, 3.521, 21.914], [2.126, 3.522, 22.101], [10.15, 8.766, 23.865], [0.334, 6.541, 17.965], [8.376, 10.218, 18.593], [6.265, 3.611, 18.402], [7.404, 2.134, 16.565], [3.42, 4.077, 15.012], [5.918, 8.796, 20.174], [7.376, 7.024, 22.112], [7.195, 5.591, 18.634], [6.26, 3.789, 16.077], [2.494, 9.519, 17.628], [5.674, 7.028, 18.229], [8.664, 1.796, 20.324], [6.42, 8.849, 16.298], [6.162, 9.304, 12.182], [7.594, 0.69, 12.137], [2.814, 8.674, 18.579], [8.205, 7.396, 18.89], [6.082, 4.777, 12.557], [4.114, 7.646, 15.48], [6.263, 0.531, 14.903], [2.533, 5.1, 16.479], [9.489, 2.155, 18.13], [5.317, 5.406, 11.632], [4.511, 6.443, 12.027], [7.784, 3.232, 11.886], [9.773, 4.018, 16.156], [1.11, 3.459, 14.528], [6.963, 3.768, 12.875], [3.54, 2.366, 13.888], [2.351, 1.397, 16.916], [7.426, 9.834, 12.12]]}, "structure_after_r2SCAN": {"cell_angstrom": [10.5, 10.5, 29.0], "elements": "Si O Si Si Si O O O O Si O O Si O O O O O Si O O Si O O Si Si O Si O Si O O O O Si O O Si O Si O O O Si Si O Si Si Si O Si O O O Si O O O O O O O O Si O O O O O Si O O Hf O Hf O O O O O O Hf O O O Hf Hf O Hf O O Hf Hf Hf O O Hf O Hf O O Hf Hf Hf O Hf O O O Hf O O Hf Hf Hf O O O O O O Hf O O Hf O O O O O O O O O O Hf O O Hf Hf O O O O O O B O O Ra Ra O O B O O Ra O B O Ra B", "tags": "000010011100010000011100110110011101101110000110110000111001101111001000221212122212212122222111211121122122221122122121122111222221111112111111111111111111111111", "positions_angstrom": [[8.664, 9.329, 6.07], [10.185, 8.838, 6.01], [7.684, 6.596, 5.924], [7.259, 2.282, 8.35], [9.157, 8.382, 10.872], [2.057, 10.131, 5.992], [5.978, 1.662, 7.556], [1.857, 6.731, 11.254], [3.504, 8.742, 11.878], [2.676, 2.292, 8.961], [9.453, 3.037, 5.077], [3.985, 9.291, 7.467], [4.941, 5.082, 6.097], [10.312, 9.318, 10.206], [10.035, 4.465, 7.326], [1.264, 8.725, 8.055], [8.048, 9.364, 7.591], [1.68, 3.224, 8.123], [7.469, 8.053, 8.39], [4.266, 0.708, 12.123], [3.615, 7.45, 9.557], [3.184, 0.988, 13.38], [6.226, 5.941, 5.58], [8.746, 0.332, 5.46], [5.189, 4.276, 8.984], [3.352, 7.282, 11.165], [8.416, 2.32, 7.234], [8.357, 1.9, 11.25], [4.027, 3.159, 9.274], [5.539, 1.998, 6.01], [4.389, 0.881, 5.74], [0.166, 5.169, 12.544], [9.744, 6.943, 11.103], [7.836, 1.619, 9.731], [3.386, 0.126, 6.781], [1.917, 1.514, 10.177], [0.482, 5.026, 9.768], [2.026, 5.938, 5.944], [2.672, 5.215, 13.419], [4.689, 9.794, 11.494], [6.697, 3.719, 8.797], [6.88, 1.986, 5.087], [7.811, 8.13, 5.322], [4.512, 8.522, 8.768], [0.859, 4.606, 8.24], [9.977, 1.759, 11.382], [1.108, 1.837, 11.544], [1.22, 8.806, 6.434], [0.47, 5.914, 11.131], [5.279, 5.177, 10.286], [9.922, 4.499, 5.697], [8.8, 5.603, 5.302], [1.813, 5.718, 7.545], [5.887, 7.891, 8.249], [1.402, 4.271, 13.146], [1.634, 3.317, 11.855], [7.085, 3.476, 14.155], [4.932, 5.23, 7.7], [3.539, 5.602, 5.478], [10.483, 0.658, 8.134], [1.662, 0.864, 12.722], [0.9, 5.006, 5.181], [4.878, 9.698, 9.891], [0.356, 9.856, 8.801], [7.889, 8.192, 9.907], [8.522, 9.081, 12.177], [4.967, 3.49, 5.786], [1.839, 7.519, 5.691], [3.459, 10.44, 14.566], [8.409, 1.913, 5.663], [7.998, 6.759, 7.538], [3.024, 1.074, 8.024], [6.252, 5.513, 22.396], [7.364, 3.763, 22.105], [9.934, 0.492, 19.862], [10.085, 0.26, 21.908], [0.842, 5.566, 20.268], [7.694, 2.014, 23.919], [5.07, 5.328, 15.148], [4.885, 2.01, 23.871], [10.084, 3.756, 21.903], [3.588, 0.26, 23.494], [3.402, 9.229, 19.883], [2.115, 0.259, 22.102], [7.365, 0.265, 22.106], [4.548, 7.262, 19.836], [1.0, 2.01, 22.384], [4.556, 2.99, 16.289], [1.002, 9.01, 22.387], [2.443, 9.011, 23.917], [2.443, 2.013, 23.91], [8.84, 3.76, 23.492], [1.002, 5.509, 22.385], [10.192, 3.55, 19.711], [1.055, 3.869, 18.232], [6.037, 1.985, 20.3], [6.253, 9.014, 22.394], [7.495, 5.464, 16.721], [10.037, 7.15, 19.674], [8.908, 5.142, 19.422], [4.836, 0.263, 21.911], [6.91, 9.071, 18.175], [1.961, 5.628, 18.296], [8.839, 0.262, 23.494], [7.696, 5.511, 23.921], [4.798, 3.683, 19.792], [10.137, 2.011, 23.864], [4.886, 5.512, 23.87], [2.114, 7.26, 22.103], [6.249, 2.013, 22.394], [3.668, 2.099, 19.314], [2.96, 7.54, 18.445], [3.588, 7.259, 23.495], [3.586, 3.76, 23.494], [4.667, 0.431, 19.817], [10.082, 7.259, 21.904], [4.886, 9.01, 23.867], [3.628, 5.315, 19.497], [2.443, 5.51, 23.916], [0.259, 9.048, 20.108], [5.871, 0.418, 18.235], [8.842, 7.26, 23.495], [7.696, 9.016, 23.921], [0.849, 1.87, 20.261], [7.517, 1.868, 18.528], [5.992, 5.622, 20.309], [4.835, 7.261, 21.91], [10.138, 5.508, 23.86], [4.835, 3.76, 21.912], [2.115, 3.762, 22.099], [10.138, 9.006, 23.863], [0.367, 6.787, 17.953], [8.411, 10.44, 18.605], [6.274, 3.835, 18.403], [7.444, 2.342, 16.579], [3.462, 4.237, 15.005], [5.93, 9.016, 20.191], [7.364, 7.264, 22.111], [7.215, 5.814, 18.627], [6.298, 3.982, 16.061], [2.613, 9.796, 17.678], [5.693, 7.261, 18.227], [8.67, 2.039, 20.322], [6.532, 9.049, 16.308], [6.145, 9.377, 12.19], [7.593, 0.744, 12.154], [2.85, 8.92, 18.627], [8.237, 7.615, 18.88], [6.126, 4.863, 12.51], [4.103, 7.847, 15.593], [6.125, 0.738, 14.912], [2.533, 5.325, 16.432], [9.566, 2.308, 18.143], [5.329, 5.466, 11.6], [4.516, 6.497, 11.987], [7.803, 3.286, 11.866], [9.848, 4.439, 16.131], [1.122, 3.503, 14.531], [7.001, 3.862, 12.852], [3.562, 2.467, 13.882], [2.171, 1.658, 16.881], [7.414, 9.89, 12.118]]}, "run_times": ["melt and quench of 2 cells with the learned potential PET-MAD, 64 runs (162 atoms): 3,363 to 5,382 s each on 4 vCPUs (AMD EPYC).", "r²SCAN relaxation, 128 runs (162 atoms): 277 to 1,927 s each on 16 vCPUs (AMD EPYC, Intel Xeon).", "HSE06 single point, 4 runs (162 atoms): 402 to 919 s each on 16 vCPUs (AMD EPYC, Intel Xeon)."]}